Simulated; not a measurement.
{"reaction": "Bi(NMe2)3 → Bi(NMe2)2 + NMe2", "what": "Loss of NMe2 from tris(dimethylamido)bismuth as a radical, in the gas", "ligands": {"NMe2": "dimethylamido"}, "about": "Each species is calculated as one uncharged molecule in vacuum, in its lowest form found, whatever its form in a real solid, liquid or vapour. Molecules are chosen to fill series, and some have never been made.", "series": ["Loss of NMe2 from M(NMe2)3 as a radical, in the gas", "Loss of X from BiX3 as a radical, in the gas", "Loss of NMe2 from Bi(NMe2)Z2 as a radical, in the gas", "Loss of NMe2 from Bi(NMe2)ₙ as a radical, in the gas"], "method": {"program": "The DFT code, in Gaussian basis sets, with all electrons and scalar relativity (X2C).", "structures": "Shapes, conformers and spins were searched with the learned potential OrbMol-v2. The lowest few of each spin were then relaxed in PBE0-D3(BJ), which also gave the harmonic vibrations. That used x2c-TZVPPall on C and H, and the energies' basis on other atoms.", "energies": "Single points on those structures, each with a search for lower electronic states, in x2c-TZVPPall (quadruple zeta from K on) with added diffuse functions, and with no counterpoise correction. Open shells are unrestricted, and so is a singlet where that lowers it. Each species has the spin that is lowest in ωB97M-V, which is the main method. ωB97M(2) is a double hybrid.", "CCSD(T)": "On restricted Hartree–Fock orbitals, in x2c-TZVPPall, plus MP2's change on going to x2c-QZVPPall with added diffuse functions. Hf to Hg instead have cc-pwCVTZ-PP and cc-pwCVQZ-PP, with core potentials. The valence is correlated, with any shells just under it, and the rest is frozen. It isn't extrapolated to a complete basis.", "thermal_terms": "An ideal gas at 1 bar, of rigid rotors with PBE0-D3(BJ)'s unscaled harmonic vibrations. The entropy of modes under about 100 cm⁻¹ is damped by Grimme's formula. Only one conformer counts, so entropies and free energies of floppy molecules are rough. All the methods share these terms, and the spin–orbit shift.", "charges_and_bond_orders": "Intrinsic charges and spin populations come from the DFT code's own form of intrinsic atomic orbitals, and bond orders are Wiberg–Mayer indices in similar orbitals.", "spin_orbit_coupling": "Its shift is that of self-consistent two-component PBE0, in a triple-zeta basis with spin–orbit core potentials on heavy atoms. A light degenerate radical has its first-order lowering instead, and a free F, Cl or Br atom has its hydride's shift plus that lowering (an atom's from the DFT code's built-in PBE atom)."}, "check_against_measurements": "This reaction counts as unchecked, as the check had too few cases like it. On 36 measured main-group bond enthalpies (nearly all to H, halogens or alkyls, and none of them to Ga or In), ωB97M-V is off by a mean of 10 kJ/mol (3.1%), and passes the marks that were set beforehand.", "check_of_the_search": "Of 139 random reactions that were searched again, with 2.5 times the effort and other random starts, 0 of 263 species and 2 of 32 saddles came out over 4 kJ/mol lower. The largest fall in a barrier was 41 kJ/mol (13%). The reaction enthalpies moved by a mean of 0.1 kJ/mol (0.04%). That leaves out 1 whose repeat hadn't ended.", "products_less_reactants": {"enthalpy_at_298_K_kJ_per_mol": {"ωB97M-V": 186.3, "PBE0-D3(BJ)": 179.0, "r²SCAN-D4": 167.9, "ωB97M(2)": 197.2, "CCSD(T)": 196.6}, "agreement": "The 5 values agree on its sign. They span 29 kJ/mol, or 16% of ωB97M-V's.", "its_parts_kJ_per_mol": {"ωB97M-V electronic energy": 208.7, "spin–orbit shift": -12.1, "PBE0-D3(BJ) zero-point energy": -12.7, "heating to 298 K": 2.4}, "PBE0-D3(BJ)_entropy_at_298_K_J_per_mol_K": 202, "ωB97M-V_Gibbs_energy_at_1_bar_kJ_per_mol": {"298 K": 126, "500 K": 85, "700 K": 45}, "D3(BJ)_dispersion's_part_of_PBE0's_value_kJ_per_mol": 20.5}, "the_broken_bond_in_PBE0-D3(BJ)": {"ligand": "NMe2", "distances_Å": {"Bi–N": 2.137}, "bond_order": 0.81, "relaxed_force_constant_N_per_m": 213, "ligand's_intrinsic_charge_e": -0.36, "ligand's_Bader_charge_e": -0.47, "electronic_energy_to_part_the_unrelaxed_fragments_kJ_per_mol": 218, "their_relaxation_afterwards_kJ_per_mol": {"the rest": -16, "the ligand": -2}}, "ceilings_on_the_rate": {"method": "A rough ceiling, as no path was searched: the equilibrium constant, times the rate at which the two products would rejoin if every collision of hard spheres 5 Å across did so, and at most kT/h. A barrier to rejoining, a change of spin or the need to line up makes the real rate lower, perhaps by powers of ten. It's the forward rate alone, in the high-pressure limit, so a small molecule at a reactor's pressure can be far slower, and a surface far faster. The rates aren't checked against measurements, and an error of 10 kJ/mol changes one 8-fold at 300 °C. The methods share their entropies, whose error can be tenfold too, and isn't in the spread.", "200 °C": {"log10_of_the_rate_per_s": {"ωB97M-V": -0.2, "PBE0-D3(BJ)": 0.6, "r²SCAN-D4": 1.8, "ωB97M(2)": -1.4, "CCSD(T)": -1.3}, "spread_across_methods_in_powers_of_ten": 3.2, "in_ωB97M-V": {"set_by": "the products' parting", "ΔH_kJ_per_mol": 185, "log10_of_the_prefactor_of_exp(−ΔH/RT)_per_s": 20.2}}, "300 °C": {"log10_of_the_rate_per_s": {"ωB97M-V": 3.4, "PBE0-D3(BJ)": 4.0, "r²SCAN-D4": 5.0, "ωB97M(2)": 2.4, "CCSD(T)": 2.4}, "spread_across_methods_in_powers_of_ten": 2.7, "in_ωB97M-V": {"set_by": "the products' parting", "ΔH_kJ_per_mol": 183, "log10_of_the_prefactor_of_exp(−ΔH/RT)_per_s": 20.1}}, "400 °C": {"log10_of_the_rate_per_s": {"ωB97M-V": 5.8, "PBE0-D3(BJ)": 6.4, "r²SCAN-D4": 7.3, "ωB97M(2)": 5.0, "CCSD(T)": 5.0}, "spread_across_methods_in_powers_of_ten": 2.3, "in_ωB97M-V": {"set_by": "the products' parting", "ΔH_kJ_per_mol": 182, "log10_of_the_prefactor_of_exp(−ΔH/RT)_per_s": 20.0}}}, "species": [{"species": "Bi(NMe2)3", "name": "tris(dimethylamido)bismuth", "formula": "C6H18BiN3", "spin": "singlet", "starts_relaxed": {"by the learned potential": 32, "by DFT, until clearly higher": 3}, "in_PBE0-D3(BJ)": {"bonds_to_the_centre": [{"ligand": "NMe2", "count": 3, "distances_Å": {"Bi–N": 2.137}, "bond_order": 0.81, "relaxed_force_constant_N_per_m": 213, "ligand's_intrinsic_charge_e": -0.36}], "angles_degrees": {"N–Bi–N": [90, 106]}, "centre's_charge_e": {"intrinsic": 1.09, "Bader": 1.47}, "dipole_moment_D": 1.17, "highest_filled_level_eV": -5.55, "orbital_gap_eV": 4.94, "zero_point_energy_kJ_per_mol": 640.7, "entropy_at_298_K_J_per_mol_K": 519, "strongest_harmonic_infrared_bands_[cm⁻¹,km/mol]": [[967, 296], [2943, 551], [2959, 198], [2999, 250], [3013, 123]], "atoms_Å": "Bi 0.000 0.000 0.000; C 0.393 -1.686 -2.510; N -0.379 -1.662 -1.290; C -0.416 -2.952 -0.644; H 1.422 -2.059 -2.374; H 0.446 -0.687 -2.947; H -0.090 -2.346 -3.242; H -0.962 -2.889 0.300; H -0.938 -3.674 -1.285; H 0.583 -3.372 -0.438; C -0.365 2.731 -1.323; N -0.608 1.331 -1.552; C -1.806 1.092 -2.314; H 0.533 2.877 -0.714; H -1.199 3.244 -0.816; H -0.197 3.255 -2.274; H -1.708 1.516 -3.322; H -2.702 1.541 -1.858; H -1.978 0.019 -2.417; C -3.000 -0.778 0.443; N -1.761 -0.473 1.108; C -1.952 0.247 2.340; H -3.606 -1.455 1.060; H -3.612 0.116 0.244; H -2.804 -1.276 -0.508; H -0.991 0.491 2.803; H -2.511 1.189 2.215; H -2.511 -0.364 3.062"}}, {"species": "Bi(NMe2)2", "name": "bis(dimethylamido)bismuth", "formula": "C4H12BiN2", "spin": "doublet", "⟨S²⟩_in_ωB97M-V": 0.754, "starts_relaxed": {"by the learned potential": 32, "by DFT, until clearly higher": 1}, "in_PBE0-D3(BJ)": {"bonds_to_the_centre": [{"ligand": "NMe2", "count": 2, "distances_Å": {"Bi–N": 2.128}, "bond_order": 0.91, "relaxed_force_constant_N_per_m": 197, "ligand's_intrinsic_charge_e": -0.33}], "angles_degrees": {"N–Bi–N": [90]}, "centre's_charge_e": {"intrinsic": 0.65, "Bader": 0.93}, "centre's_intrinsic_spin_population": 0.85, "dipole_moment_D": 0.73, "highest_filled_level_eV": -4.76, "orbital_gap_eV": 2.59, "zero_point_energy_kJ_per_mol": 425.3, "entropy_at_298_K_J_per_mol_K": 442, "strongest_harmonic_infrared_bands_[cm⁻¹,km/mol]": [[500, 41], [970, 188], [1232, 92], [2949, 584], [3009, 223]], "atoms_Å": "Bi 0.000 0.000 0.000; C 0.316 0.937 -2.935; N 0.781 -0.035 -1.979; C 1.021 -1.328 -2.562; H 1.087 1.119 -3.696; H 0.104 1.885 -2.439; H -0.595 0.613 -3.464; H 0.134 -1.758 -3.055; H 1.365 -2.038 -1.805; H 1.809 -1.262 -3.324; C -0.102 2.789 1.259; N 0.490 2.064 0.165; C 1.834 2.491 -0.131; H 0.476 2.718 2.195; H -0.179 3.856 1.010; H -1.115 2.431 1.458; H 2.505 2.428 0.741; H 2.256 1.881 -0.931; H 1.834 3.537 -0.467"}}, {"species": "NMe2", "name": "dimethylaminyl radical", "formula": "C2H6N", "smiles": "C[N]C", "spin": "doublet", "⟨S²⟩_in_ωB97M-V": 0.754}], "run_times": ["search over shapes, conformers and spins, with the learned potential OrbMol-v2, 3 runs (9 to 28 atoms): 11 to 264 s each on 4 vCPUs (AMD EPYC).", "PBE0-D3(BJ) relaxations and vibrations, in the DFT code (28 atoms): 449 s on 16 vCPUs (AMD EPYC).", "single points in four functionals, with PBE0's charges and bond orders, in the DFT code (28 atoms): 146 s on 16 vCPUs (AMD EPYC).", "PBE0-D3(BJ) relaxations and vibrations, in the DFT code (19 atoms): 427 s on 8 vCPUs (AMD EPYC).", "single points in four functionals, with PBE0's charges and bond orders, in the DFT code (19 atoms): 111 s on 8 vCPUs (AMD EPYC).", "PBE0-D3(BJ) relaxations and vibrations, in the DFT code (9 atoms): 16 s on 4 vCPUs (AMD EPYC).", "single points in four functionals, with PBE0's charges and bond orders, in the DFT code (9 atoms): 31 s on 4 vCPUs (AMD EPYC).", "PBE0 single points without and with spin–orbit coupling, in the DFT code, 2 runs (19 to 28 atoms): 25 to 48 s each on 8 vCPUs (AMD EPYC).", "CCSD(T) in a triple-zeta basis, and MP2 in a quadruple-zeta one, in the DFT code (28 atoms): 37 s on one H200.", "CCSD(T) in a triple-zeta basis, and MP2 in a quadruple-zeta one, in the DFT code (19 atoms): 1,193 s on 32 vCPUs (Intel Xeon).", "PBE0 single points without and with spin–orbit coupling, in the DFT code (9 atoms): 23 s on 4 vCPUs (AMD EPYC).", "CCSD(T) in a triple-zeta basis, and MP2 in a quadruple-zeta one, in the DFT code (9 atoms): 28 s on 8 vCPUs (AMD EPYC).", "PBE0-D3(BJ) single points of the two unrelaxed fragments, in the DFT code (19 atoms): 17 s on 8 vCPUs (AMD EPYC)."]}